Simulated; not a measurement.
{"fragment": "Ru(C2H5)Cp(CO)2", "formula": "RuC9H10O2", "covered_by": "NH*, 15 in the cell, or 8.9 a nm²", "abbreviations": {"Cp": "cyclopentadienyl, C5H5"}, "face": "Ru(10-15)", "about": "Part of a network of reactions for the thermal atomic layer deposition of Ru on itself. The slab was cut from the crystal at rev-vdW-DF2's lattice (a = 2.711, c = 4.276 Å), and is 7.2 Å thick, with its lowest 50% of atoms held. It has narrow (0001) terraces, between steps of both close-packed sorts. In rev-vdW-DF2's tests of this slab with Cl, CO and an adatom, a finer k-mesh than the energies' moved an energy of adsorption by up to 0.01 eV (0.6%), a wider cell (where the site was the same) by 0.01 eV (0.6%), and more held layers by 0.13 eV (7.0%), where the percentages are of those energies' mean size.", "method": "Plane-wave PAW DFT in our DFT code. rev-vdW-DF2 made the structures and vibrations, from starts that learned potentials proposed, and r²SCAN+rVV10, optB88-vdW and RPBE are single points on those structures. optB88-vdW is close kin to rev-vdW-DF2, so their agreement shows little. RPBE has no dispersion, so it binds large fragments too weakly, to the slab and to each other. A star marks what is adsorbed. Energies are electronic, with no zero-point energy unless they say so. PET-MAD ran with D3 dispersion. The slab is Ru100, with its lowest 50 atoms held, in a cell of 1.69 nm² by 27.5 Å, with a dipole correction. Its k-mesh is 2×2 shifted for structures and 2×2 shifted for energies, which are extrapolated from a Gaussian smearing of 0.2 eV. Each energy had a search for lower electronic states. rev-vdW-DF2's also tested for a magnet, and the other methods have spin only where it found one. In a bond or a structure the slab's atoms are marked (s) and the layer's (l), and z is from the slab's highest atom under the layer alone. Atoms count as bonded within 1.22 times the sum of their covalent radii plus 0.1 Å, and hollows of different stacking aren't told apart. Wavenumbers are with the slab held still, so by the reduced mass the stretch of a bond to one of its atoms is too low, by up to about half where that atom is much the lighter. The layer is held still too, so the stretch of a heavy atom's bond to one of its light atoms can be several times too low. The layer's copies are spectators, and whatever the equation names is added to them. Every structure has that same count, which stay whole on the slab but are arranged anew, and its energy is taken against the layer alone, as its own search arranged it, which needn't be the lowest way. What is added can squeeze the spectators into the rest of a small cell, which can cost more than on a wide face at this coverage. Only a metal atom that is added, bare or in a complex, may bond to spectators, and not if one of its ligands is their like. Any other bond to one counts as another species, and so as another step. Whether such a layer would form, or last at a process's temperature, isn't tested here.", "the_layer_alone_in_rev-vdW-DF2": {"copies_by_their_bonds": {"N to 3 Ru": 11, "N to 2 Ru": 2, "N to 4 Ru": 2}}, "known_errors": ["Against 9 binding energies of H, O and small molecules on Ru, Rh and Ir, derived from measurements, the mean absolute error was 0.33 eV (29% of the mean size) in rev-vdW-DF2, 0.49 (43%) in r²SCAN+rVV10, 0.33 (29%) in optB88-vdW and 0.29 (25%) in RPBE. In rev-vdW-DF2, all of them were too strong. RPBE's error is mostly that of NH₃ and two alkanes, which it binds too weakly or not at all. In rev-vdW-DF2, 7 differences between them of over 0.2 eV (0.61 on average) were 25% off, and 100% had the right sign. So rev-vdW-DF2 missed our pass mark (0.2 eV and 25%, with differences under 50% off and 85% right in sign). Trends between faces are barely tested. No measured case had a halogen, a precursor or a large ligand, or was on Mo or a compound.", "In all 26 whole reactions that were checked against tabulated enthalpies (of metal halides, carbonyls and RuO₄), all four methods put the way from the gaseous precursor to the film too far uphill, by a mean 1.6 to 1.9 eV a molecule (47% to 57% of the mean size). Their spread doesn't show this error, and how it's shared among the steps is unknown.", "That check is of clean faces. Among spectators only two values were checked, water's binding among O on Ru and CO's barrier to burning among O on Rh (with 0.44 of a layer, against the measured 0.5), and the mean absolute error was 0.18 eV (20% of the mean size) in rev-vdW-DF2, 0.33 (37%) in r²SCAN+rVV10, 0.18 (21%) in optB88-vdW and 0.27 (30%) in RPBE. These are too few for a pass.", "A lower arrangement may exist. A fragment that is no step's reactant has seldom had such a start.", "Of 161 random states and tops on covered faces, a search twice as long from another seed found one lower by over 0.1 eV for 29 (18%), by 1.12 eV at most, and only a higher one for 25. It found one for 1 of the 2 that had none.", "In 14 random cases with no spin in the narrower cells, VASP's r²SCAN+rVV10 gave the saddles' heights over their two ends within 0.008 eV of this program's on average (1.0% of their mean size), and 0.04 eV at worst."], "search": "The learned potential PET-MAD relaxed 56 starts, and then 96 changes to the lowest. The starts brought the free molecule down onto the layer or into a hole in it, or took its poses from the clean face, so a lower form may lie behind a barrier. Some were set aside, as two spectators came within bonding distance (5 starts). Another learned potential relaxed the lowest again. DFT relaxed 5 of the proposed structures.", "reaction": "Ru(C2H5)Cp(CO)2(g) → Ru(C2H5)Cp(CO)2*", "its_energy_eV": {"covered": {"rev-vdW-DF2": -1.63, "r²SCAN+rVV10": -2.05, "optB88-vdW": -1.55, "RPBE": 1.33, "range": "3.38 eV, 206% of their mean size (0.50 eV without RPBE)", "signs": "differ, but only by RPBE's"}}, "entrance": "PET-MAD pressed the molecule through the layer onto the slab and lifted it off in several ways, and DFT relaxed only the highest point of the lowest one or two, with the height of its centre held and springs that keep its bonds from stretching far, which can raise it. A point whose layer then moved by over 0.8 Å is passed over, so the easiest way in may be lower. It lay 3.9 Å from the slab, and at -0.23 eV against the free molecule in rev-vdW-DF2. So no clear barrier over the gas was seen, but the potential may hide one further in.", "in_rev-vdW-DF2": {"bonded": "Ru to 2 Ru; C to 1 Ru; C to 3 Ru; O to 1 Ru", "bonded_on_the_clean_face": "Ru to 4 Ru; C to 1 Ru (×4); O to 1 Ru (×2); C to 3 Ru", "bonds_to_the_slab_Å": {"Ru1–Ru(s)": [2.76, 2.89], "C19–Ru(s)": [2.08], "C21–Ru(s)": [2.13, 2.19, 2.45], "O22–Ru(s)": [2.23]}, "own_bonds_Å": {"Ru1–C2": 2.18, "C2–C5": 1.52, "Ru1–C9": 2.35, "Ru1–C11": 2.27, "C9–C11": 1.42, "Ru1–C13": 2.26, "C11–C13": 1.44, "Ru1–C15": 2.31, "C13–C15": 1.42, "Ru1–C17": 2.35, "C9–C17": 1.43, "C15–C17": 1.43, "Ru1–C19": 1.99, "C19–O20": 1.2, "Ru1–C21": 1.97, "C21–O22": 1.26}, "bader_charge_e": -0.89, "bader_charges_e": {"Ru1": 0.71, "C2": -0.12, "C5": 0.03, "C9": -0.09, "C11": -0.1, "C13": -0.11, "C15": -0.1, "C17": -0.13, "C19": 0.71, "O20": -1.16, "C21": 0.41, "O22": -1.12}, "work_function_eV": {"the_layer_alone": 3.31, "with_it": 3.6}, "wavenumbers_cm-1": "52 67 71 95 110 115 138 147 157 205 224 227 249 269 286 290 303 323 416 423 442 454 467 515 574 579 596 684 773 786 809 813 822 868 892 925 951 985 1004 1011 1041 1056 1109 1163 1215 1245 1339 1349 1359 1380 1404 1420 1435 1441 1448 1703 2897 2950 2972 2978 3004 3109 3141 3145 3154 3163", "to_the_nearest_spectators_Å": ["H4–H(l) 1.88", "H16–H(l) 1.95", "O22–H(l) 2.12"]}, "notes": ["Ru(C2H5)Cp(CO)2* is bound differently on the clean face (Ru to 4 Ru; C to 1 Ru (×4); O to 1 Ru (×2); C to 3 Ru), so the two faces' values are of unlike states."], "run_times": ["a search for a fragment's layers with the learned potential PET-MAD (170 atoms): 4,888 s on 16 vCPUs (AMD EPYC).", "anneals by molecular dynamics, and relaxations with a learned potential, and not DFT (130 atoms): 36 s on one shared H100.", "relaxations with a learned potential, and not DFT, 2 runs (130 to 152 atoms): 1 to 2 s each on one shared H100.", "rev-vdW-DF2 relaxation of a slab in our DFT code, 9 runs (130 to 152 atoms): 143 to 1,649 s each on 16 vCPUs (AMD EPYC, Intel Xeon).", "rev-vdW-DF2 single point on a slab in our DFT code, with a search for lower electronic states, 7 runs (130 to 152 atoms): 85 to 1,532 s each on 16 vCPUs (AMD EPYC).", "a search for a fragment's poses with the learned potential PET-MAD (122 atoms): 2,779 s on 16 vCPUs (AMD EPYC).", "a search for a fragment's poses among spectators with the learned potential PET-MAD, 2 runs (152 atoms): 1,958 to 2,217 s each on 16 vCPUs (AMD EPYC, Intel Xeon).", "r²SCAN+rVV10 single point on a slab in our DFT code, with a search for lower electronic states, 4 runs (130 to 152 atoms): 470 to 719 s each on 16 vCPUs (AMD EPYC, Intel Xeon).", "optB88-vdW single point on a slab in our DFT code, with a search for lower electronic states, 4 runs (130 to 152 atoms): 99 to 119 s each on 16 vCPUs (AMD EPYC).", "RPBE single point on a slab in our DFT code, with a search for lower electronic states, 4 runs (130 to 152 atoms): 77 to 112 s each on 16 vCPUs (AMD EPYC).", "rev-vdW-DF2 force constants of an adsorbate by finite differences in our DFT code, 4 runs (152 atoms): 1,411 to 2,092 s each on 16 vCPUs (AMD EPYC, Intel Xeon).", "rev-vdW-DF2 relaxation with a molecule's height held in our DFT code, with the learned potential PET-MAD choosing the steps, 2 runs (152 atoms): 631 to 1,947 s each on 16 vCPUs (AMD EPYC)."]}